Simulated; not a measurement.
{"formula": "Ca3NiPd8", "space_group": "R-3m", "property": "relaxed structure and formation energy", "method": {"name": "r²SCAN", "program": "dft", "known_error": "On magnetic metals in our tests, it missed measured formation enthalpies by 0.08 eV per atom and volumes by 2% on average. Its competing phases and elements may have used any of our builds. Put on one zero, their energies agreed within 0.13 meV per atom in nine of ten, but about one magnetic run in fifty ended in another state."}, "notes": ["A learned potential took the relaxation's first steps, and DFT finished it. No distortion of lower symmetry was looked for, except any that an order of spins or orbitals brings, so the crystal may be unstable against one.", "The hull is built from a list of measured and predicted phases of these elements, in the same method. Most of those were relaxed by a learned potential and then loosely by DFT, which in a few left the potential's cell as it was.", "In our tests the cohesive energies of 22 transition metals missed by 0.4 eV per atom on average, and a compound carries its elements' errors in proportion.", "The states at the Fermi level are averaged over about 0.1 eV.", "A label such as Ca1 counts that element's sites, in the structure's order.", "Our list of phases has no other structure of this formula, so none was compared.", "r²SCAN can give a metal moments that are too large, or that the real one lacks, and can choose the wrong order."], "structure": {"cell": {"a": 5.359, "c": 25.844}, "sites": [["Ca", "3a", 0, 0, 0], ["Ca", "6c", 0, 0, 0.1405], ["Ni", "3b", 0, 0, 0.5], ["Pd", "6c", 0, 0, 0.3327], ["Pd", "18h", 0.1665, 0.8335, 0.2457]], "relaxed_in": "r²SCAN", "before_relaxation": {"source": "a calculated one from the Open Quantum Materials Database", "space_group": "R-3m", "cell": {"a": 5.396, "c": 26.032}, "sites": [["Ca", "3a", 0, 0, 0], ["Ca", "6c", 0, 0, 0.1409], ["Ni", "3b", 0, 0, 0.5], ["Pd", "6c", 0, 0, 0.3327], ["Pd", "18h", 0.1663, 0.8337, 0.2455]]}}, "values": {"formation_energy_eV_per_atom": -0.532, "energy_above_hull_meV_per_atom": 28, "cohesive_energy_eV_per_atom": 4.17, "band_gap_eV": 0.0, "states_at_fermi_level_per_eV_per_atom": 0.44, "unenhanced_sommerfeld_coefficient_mJ_per_K2_per_mol_of_atoms": 1.04, "density_g_per_cm3": 7.98, "volume_Å3_per_atom": 17.86, "magnetic_order": "antiferromagnetic", "kind_of_order_is_decided_in_this_method": true, "net_moment_μB_per_formula_unit": 0.0, "dimensions_of_bonding": 3, "is_polar": false, "nearest_neighbours_Å": {"Ni–Pd": 2.56, "Pd–Pd": 2.68, "Ca–Pd": 3.01}, "neighbours": {"Ca1": "18 Pd (6 at 3.09 and 12 at 3.51 Å) and 2 Ca at 3.63 Å", "Ca2": "9 Pd (6 at 3.01 and 3 at 3.13 Å), 3 Ni at 3.17 Å and 4 Ca (3 at 3.38 and 1 at 3.63 Å)", "Ni": "6 Pd at 2.56 Å and 6 Ca at 3.17 Å [icosahedron]", "Pd1": "9 Pd (3 at 2.73, 3 at 2.76 and 3 at 3.09 Å) and 3 Ca at 3.09 Å", "Pd2": "1 Ni at 2.56 Å, 6 Pd (4 at 2.68, 1 at 2.73 and 1 at 2.76 Å) and 5 Ca (2 at 3.01, 1 at 3.13 and 2 at 3.51 Å) [icosahedron]"}, "lowest_mixture_of_other_formulas": [{"formula": "CaPd3", "space_group": "R-3m", "share_of_atoms": 0.667, "formation_energy_eV_per_atom": -0.571, "structure_is_by_analogy": true}, {"formula": "CaPd2", "space_group": "Fd-3m", "share_of_atoms": 0.25, "formation_energy_eV_per_atom": -0.716, "structure_is_from": "the Materials Project"}, {"formula": "Ni", "share_of_atoms": 0.083}], "energy_above_that_mixture_meV_per_atom": 28}, "notes_on_the_results": {"notes": ["The formation energy is relative to fcc Ca, ferromagnetic fcc Ni and fcc Pd (ferromagnetic in r²SCAN, unlike the real metal; the moments lower that metal by about 10 meV per Pd atom)."]}, "run_times": {"relaxation_and_ground_state": ["The learned potential PET-OMat, first guess at the structure, which DFT may not use (12 atoms): 10 s on 4 vCPUs (AMD EPYC).", "r²SCAN single point, 4 runs (12 atoms): from 14 s (49 k-points, spin-polarised) to 29 s (256 k-points, spin-polarised, light settings) on 4 vCPUs (AMD EPYC), summing to 76 s.", "r²SCAN single point, 7 runs (spin-polarised): from 17 s (12 atoms, 512 k-points) to 95 s (48 atoms, 64 k-points, light settings) on 16 vCPUs (AMD EPYC), summing to 4.8 min.", "r²SCAN relaxation, 2 runs (spin-polarised): 15 s (12 atoms, 196 k-points, 5 steps) and 54 s (24 atoms, 256 k-points, 4 steps) on 16 vCPUs (AMD EPYC).", "r²SCAN single point with band energies (24 atoms, 256 k-points, bands at 88 k-points, spin-polarised): 86 s on 16 vCPUs (AMD EPYC).", "Together these used 2.1 vCPU-hours."]}}